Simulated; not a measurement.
{"material": "amorphous Be₀.₆Ti₀.₄O₁.₄ on GaN", "family": "amorphous insulators on GaN and silicon carbide", "design": {"channel": "GaN", "host": "Be", "guest": "Ti", "share": 0.4, "nitrogen": 0}, "what": "one periodic stack of amorphous Be₀.₆Ti₀.₄O₁.₄ and GaN(0001), with two interfaces", "formula": "Be33Ga120Ti22H18N120O86", "method": "Quenched from the melt with the learned potential PET-MAD, and partly relaxed in r²SCAN with the channel's inner planes held. The barriers use this stack's line-up, HSE06 edges for the channel, and dielectric-dependent PBE0 edges for the vibrating glass. The channel is two mirrored halves, whose backs are capped with hydrogen and face each other across a gap.", "check_against_measurements": {"summary": "Barriers for holes were compared with 18 photoemission values from three groups, mostly of simple oxides on GaN. A change of insulator within one group's values was 0.63 eV off, against 1.03 eV for predicting no change, but among the metal oxides alone it was hardly better than predicting no change. Barriers for electrons failed the same check (1.6 eV off, no better than no change), and oxynitrides, the interface's own dipole and the other properties are unchecked.", "properties": {"barrier for holes": {"bar": "missed, with an error in a change of 0.63 eV, where 0.5 was allowed and predicting no change gives 1.03", "least_change_taken_as_resolved": "0.65 eV"}}, "failed": {"barrier for electrons": "an error in a change of 1.63 eV, against a bar of 0.50 and 1.60 for predicting no change"}}, "known_limit": "Against 12 measured cases on GaN and SiC, ten of this method's conduction edges were within about 0.8 eV, as often high as low. MgO's was about 3 eV too low, and that of an oxide of Al and Ti 1.5 eV too high. So a change in the barrier for electrons between insulators was no better than predicting none.", "caveats": ["By our own rule, a cell is partly crystallised if its cations' strongest Bragg peak is over half a perfect crystal's. Glassy ones have 0.15 to 0.4 of it, and some lie between.", "The hybrid's gaps of these glasses can miss those of real films by about 2 eV either way. Silica's is 9.9 eV against a measured 8.9 (Afanas'ev and Stesmans, 2000), and MgO's barriers on GaN are 2.3 eV for holes and 0.1 for electrons, against a measured 1.2 and 2.8 (Supardan and colleagues, 2019)."], "quench_ps": 14.7, "partly_crystallised": false, "strongest_bragg_peak_of_the_cations": 0.194, "barriers_ev": {"electrons": 0.93, "holes": 1.178}, "r2scan_gap_at_one_k_point_ev": 2.325, "largest_force_left_ev_angstrom": 0.055, "structure_from_learned_potential": {"lattice_angstrom": [[9.567, 5.524, 0.0], [-9.567, 5.524, 0.0], [0.0, 0.0, 45.189]], "sites_fractional": [["Ga", 0.0013, 0.504, 0.6226], ["Ga", 0.1682, 0.8333, 0.6213], ["Ga", 0.997, 0.01, 0.6232], ["Ga", 0.1676, 0.3371, 0.6231], ["Ga", 0.3322, 0.6663, 0.6168], ["Ga", 0.3335, 0.1641, 0.6214], ["Ga", 0.4971, 0.5009, 0.6188], ["Ga", 0.67, 0.833, 0.6208], ["Ga", 0.4952, 0.9989, 0.6209], ["Ga", 0.6609, 0.334, 0.62], ["Ga", 0.8278, 0.6644, 0.6199], ["Ga", 0.8227, 0.1611, 0.6209], ["N", 0.1627, 0.666, 0.6053], ["N", 0.3306, 0.9988, 0.6055], ["N", 0.1678, 0.1699, 0.6086], ["N", 0.3284, 0.4966, 0.6051], ["N", 0.5033, 0.8355, 0.607], ["N", 0.4953, 0.3333, 0.606], ["N", 0.6632, 0.6661, 0.6052], ["N", 0.8321, 0.0018, 0.6055], ["N", 0.6615, 0.168, 0.6064], ["N", 0.8333, 0.4989, 0.6071], ["N", 0.9987, 0.8384, 0.6098], ["N", 0.9959, 0.3319, 0.6095], ["Ga", 0.1652, 0.6665, 0.5629], ["Ga", 0.3331, 0.9998, 0.5632], ["Ga", 0.167, 0.1673, 0.5645], ["Ga", 0.3322, 0.4985, 0.5627], ["Ga", 0.5016, 0.8345, 0.5635], ["Ga", 0.4991, 0.3329, 0.5632], ["Ga", 0.6661, 0.6669, 0.5628], ["Ga", 0.8336, 0.0002, 0.5633], ["Ga", 0.666, 0.1668, 0.5634], ["Ga", 0.8338, 0.4996, 0.5637], ["Ga", 0.0004, 0.8349, 0.5647], ["Ga", 0.9998, 0.3334, 0.5647], ["N", 0.0, 0.5, 0.5493], ["N", 0.1667, 0.8333, 0.5493], ["N", 0.0, 0.0, 0.5493], ["N", 0.1667, 0.3333, 0.5493], ["N", 0.3333, 0.6667, 0.5493], ["N", 0.3333, 0.1667, 0.5493], ["N", 0.5, 0.5, 0.5493], ["N", 0.6667, 0.8333, 0.5493], ["N", 0.5, 0.0, 0.5493], ["N", 0.6667, 0.3333, 0.5493], ["N", 0.8333, 0.6667, 0.5493], ["N", 0.8333, 0.1667, 0.5493], ["Ga", 0.0, 0.5, 0.5059], ["Ga", 0.1667, 0.8333, 0.5059], ["Ga", 0.0, 0.0, 0.5059], ["Ga", 0.1667, 0.3333, 0.5059], ["Ga", 0.3333, 0.6667, 0.5059], ["Ga", 0.3333, 0.1667, 0.5059], ["Ga", 0.5, 0.5, 0.5059], ["Ga", 0.6667, 0.8333, 0.5059], ["Ga", 0.5, 0.0, 0.5059], ["Ga", 0.6667, 0.3333, 0.5059], ["Ga", 0.8333, 0.6667, 0.5059], ["Ga", 0.8333, 0.1667, 0.5059], ["N", 0.1667, 0.6667, 0.4918], ["N", 0.3333, 1.0, 0.4918], ["N", 0.1667, 0.1667, 0.4918], ["N", 0.3333, 0.5, 0.4918], ["N", 0.5, 0.8333, 0.4918], ["N", 0.5, 0.3333, 0.4918], ["N", 0.6667, 0.6667, 0.4918], ["N", 0.8333, 1.0, 0.4918], ["N", 0.6667, 0.1667, 0.4918], ["N", 0.8333, 0.5, 0.4918], ["N", 0.0, 0.8333, 0.4918], ["N", 1.0, 0.3333, 0.4918], ["Ga", 0.1667, 0.6667, 0.4485], ["Ga", 0.3333, 1.0, 0.4485], ["Ga", 0.1667, 0.1667, 0.4485], ["Ga", 0.3333, 0.5, 0.4485], ["Ga", 0.5, 0.8333, 0.4485], ["Ga", 0.5, 0.3333, 0.4485], ["Ga", 0.6667, 0.6667, 0.4485], ["Ga", 0.8333, 1.0, 0.4485], ["Ga", 0.6667, 0.1667, 0.4485], ["Ga", 0.8333, 0.5, 0.4485], ["Ga", 0.0, 0.8333, 0.4485], ["Ga", 1.0, 0.3333, 0.4485], ["N", 0.0, 0.5, 0.4343], ["N", 0.1667, 0.8333, 0.4343], ["N", 0.0, 0.0, 0.4343], ["N", 0.1667, 0.3333, 0.4343], ["N", 0.3333, 0.6667, 0.4343], ["N", 0.3333, 0.1667, 0.4343], ["N", 0.5, 0.5, 0.4343], ["N", 0.6667, 0.8333, 0.4343], ["N", 0.5, 0.0, 0.4343], ["N", 0.6667, 0.3333, 0.4343], ["N", 0.8333, 0.6667, 0.4343], ["N", 0.8333, 0.1667, 0.4343], ["Ga", 0.0, 0.5, 0.391], ["Ga", 0.1667, 0.8333, 0.391], ["Ga", 0.0, 0.0, 0.391], ["Ga", 0.1667, 0.3333, 0.391], ["Ga", 0.3333, 0.6667, 0.391], ["Ga", 0.3333, 0.1667, 0.391], ["Ga", 0.5, 0.5, 0.391], ["Ga", 0.6667, 0.8333, 0.391], ["Ga", 0.5, 0.0, 0.391], ["Ga", 0.6667, 0.3333, 0.391], ["Ga", 0.8333, 0.6667, 0.391], ["Ga", 0.8333, 0.1667, 0.391], ["N", 0.1667, 0.6667, 0.3768], ["N", 0.3333, 1.0, 0.3768], ["N", 0.1667, 0.1667, 0.3768], ["N", 0.3333, 0.5, 0.3768], ["N", 0.5, 0.8333, 0.3768], ["N", 0.5, 0.3333, 0.3768], ["N", 0.6667, 0.6667, 0.3768], ["N", 0.8333, 1.0, 0.3768], ["N", 0.6667, 0.1667, 0.3768], ["N", 0.8333, 0.5, 0.3768], ["N", 0.0, 0.8333, 0.3768], ["N", 1.0, 0.3333, 0.3768], ["H", 0.3333, 1.0, 0.3543], ["H", 0.1667, 0.1667, 0.3543], ["H", 0.3333, 0.5, 0.3543], ["H", 0.5, 0.8333, 0.3543], ["H", 0.6667, 0.6667, 0.3543], ["H", 0.6667, 0.1667, 0.3543], ["H", 0.8333, 0.5, 0.3543], ["H", 0.0, 0.8333, 0.3543], ["H", 1.0, 0.3333, 0.3543], ["Ga", 0.9998, 0.5004, 0.0019], ["Ga", 0.1669, 0.8358, 0.0013], ["Ga", 0.9993, 0.9999, 0.0004], ["Ga", 0.1643, 0.3305, 0.0014], ["Ga", 0.3312, 0.6637, 0.9986], ["Ga", 0.3295, 0.1625, 0.0025], ["Ga", 0.4909, 0.4931, 0.0013], ["Ga", 0.6702, 0.83, 0.9985], ["Ga", 0.5019, 0.0054, 0.9994], ["Ga", 0.6627, 0.3346, 0.0008], ["Ga", 0.8301, 0.6646, 0.0011], ["Ga", 0.8305, 0.1617, 0.9983], ["N", 0.1693, 0.6688, 0.0145], ["N", 0.3345, 0.9967, 0.0154], ["N", 0.1647, 0.1656, 0.0155], ["N", 0.3289, 0.4994, 0.0153], ["N", 0.502, 0.8341, 0.0111], ["N", 0.495, 0.3297, 0.0157], ["N", 0.6612, 0.6606, 0.0139], ["N", 0.8315, 0.9975, 0.0142], ["N", 0.6698, 0.1701, 0.0138], ["N", 0.8309, 0.4988, 0.0148], ["N", 0.9971, 0.8326, 0.0148], ["N", 0.9952, 0.3298, 0.0135], ["Ga", 0.1679, 0.6674, 0.0575], ["Ga", 0.3339, 0.9994, 0.058], ["Ga", 0.1664, 0.1665, 0.058], ["Ga", 0.3328, 0.5002, 0.0578], ["Ga", 0.5004, 0.8334, 0.0561], ["Ga", 0.4996, 0.333, 0.0581], ["Ga", 0.666, 0.6661, 0.0573], ["Ga", 0.8331, 0.9998, 0.0571], ["Ga", 0.6677, 0.1673, 0.0571], ["Ga", 0.8328, 0.4998, 0.0577], ["Ga", 0.9997, 0.8336, 0.0577], ["Ga", 0.9988, 0.3322, 0.0572], ["N", 0.0, 0.5, 0.0716], ["N", 0.1667, 0.8333, 0.0716], ["N", 0.0, 0.0, 0.0716], ["N", 0.1667, 0.3333, 0.0716], ["N", 0.3333, 0.6667, 0.0716], ["N", 0.3333, 0.1667, 0.0716], ["N", 0.5, 0.5, 0.0716], ["N", 0.6667, 0.8333, 0.0716], ["N", 0.5, 0.0, 0.0716], ["N", 0.6667, 0.3333, 0.0716], ["N", 0.8333, 0.6667, 0.0716], ["N", 0.8333, 0.1667, 0.0716], ["Ga", 0.0, 0.5, 0.1149], ["Ga", 0.1667, 0.8333, 0.1149], ["Ga", 0.0, 0.0, 0.1149], ["Ga", 0.1667, 0.3333, 0.1149], ["Ga", 0.3333, 0.6667, 0.1149], ["Ga", 0.3333, 0.1667, 0.1149], ["Ga", 0.5, 0.5, 0.1149], ["Ga", 0.6667, 0.8333, 0.1149], ["Ga", 0.5, 0.0, 0.1149], ["Ga", 0.6667, 0.3333, 0.1149], ["Ga", 0.8333, 0.6667, 0.1149], ["Ga", 0.8333, 0.1667, 0.1149], ["N", 0.1667, 0.6667, 0.1291], ["N", 0.3333, 1.0, 0.1291], ["N", 0.1667, 0.1667, 0.1291], ["N", 0.3333, 0.5, 0.1291], ["N", 0.5, 0.8333, 0.1291], ["N", 0.5, 0.3333, 0.1291], ["N", 0.6667, 0.6667, 0.1291], ["N", 0.8333, 1.0, 0.1291], ["N", 0.6667, 0.1667, 0.1291], ["N", 0.8333, 0.5, 0.1291], ["N", 0.0, 0.8333, 0.1291], ["N", 1.0, 0.3333, 0.1291], ["Ga", 0.1667, 0.6667, 0.1724], ["Ga", 0.3333, 1.0, 0.1724], ["Ga", 0.1667, 0.1667, 0.1724], ["Ga", 0.3333, 0.5, 0.1724], ["Ga", 0.5, 0.8333, 0.1724], ["Ga", 0.5, 0.3333, 0.1724], ["Ga", 0.6667, 0.6667, 0.1724], ["Ga", 0.8333, 1.0, 0.1724], ["Ga", 0.6667, 0.1667, 0.1724], ["Ga", 0.8333, 0.5, 0.1724], ["Ga", 0.0, 0.8333, 0.1724], ["Ga", 1.0, 0.3333, 0.1724], ["N", 0.0, 0.5, 0.1866], ["N", 0.1667, 0.8333, 0.1866], ["N", 0.0, 0.0, 0.1866], ["N", 0.1667, 0.3333, 0.1866], ["N", 0.3333, 0.6667, 0.1866], ["N", 0.3333, 0.1667, 0.1866], ["N", 0.5, 0.5, 0.1866], ["N", 0.6667, 0.8333, 0.1866], ["N", 0.5, 0.0, 0.1866], ["N", 0.6667, 0.3333, 0.1866], ["N", 0.8333, 0.6667, 0.1866], ["N", 0.8333, 0.1667, 0.1866], ["Ga", 0.0, 0.5, 0.2299], ["Ga", 0.1667, 0.8333, 0.2299], ["Ga", 0.0, 0.0, 0.2299], ["Ga", 0.1667, 0.3333, 0.2299], ["Ga", 0.3333, 0.6667, 0.2299], ["Ga", 0.3333, 0.1667, 0.2299], ["Ga", 0.5, 0.5, 0.2299], ["Ga", 0.6667, 0.8333, 0.2299], ["Ga", 0.5, 0.0, 0.2299], ["Ga", 0.6667, 0.3333, 0.2299], ["Ga", 0.8333, 0.6667, 0.2299], ["Ga", 0.8333, 0.1667, 0.2299], ["N", 0.1667, 0.6667, 0.2441], ["N", 0.3333, 1.0, 0.2441], ["N", 0.1667, 0.1667, 0.2441], ["N", 0.3333, 0.5, 0.2441], ["N", 0.5, 0.8333, 0.2441], ["N", 0.5, 0.3333, 0.2441], ["N", 0.6667, 0.6667, 0.2441], ["N", 0.8333, 1.0, 0.2441], ["N", 0.6667, 0.1667, 0.2441], ["N", 0.8333, 0.5, 0.2441], ["N", 0.0, 0.8333, 0.2441], ["N", 1.0, 0.3333, 0.2441], ["H", 0.3333, 1.0, 0.2666], ["H", 0.1667, 0.1667, 0.2666], ["H", 0.3333, 0.5, 0.2666], ["H", 0.5, 0.8333, 0.2666], ["H", 0.6667, 0.6667, 0.2666], ["H", 0.6667, 0.1667, 0.2666], ["H", 0.8333, 0.5, 0.2666], ["H", 0.0, 0.8333, 0.2666], ["H", 1.0, 0.3333, 0.2666], ["Ti", 0.1525, 0.8688, 0.8002], ["Ti", 0.5057, 0.2861, 0.8436], ["O", 0.6544, 0.0267, 0.7606], ["O", 0.6407, 0.1377, 0.7085], ["Be", 0.8673, 0.2586, 0.833], ["Ti", 0.0291, 0.2219, 0.6892], ["O", 0.6529, 0.9583, 0.8536], ["O", 0.3732, 0.4355, 0.7186], ["O", 0.988, 0.3629, 0.8141], ["Be", 0.2883, 0.4921, 0.7845], ["O", 0.7679, 0.7831, 0.8475], ["Ti", 0.1773, 0.1711, 0.8406], ["O", 0.3456, 0.2807, 0.8164], ["O", 0.526, 0.3964, 0.7603], ["O", 0.106, 0.553, 0.858], ["O", 0.1101, 0.2085, 0.7212], ["Ti", 0.2758, 0.4715, 0.9384], ["Be", 0.5077, 0.4046, 0.7244], ["Ti", 0.5296, 0.6384, 0.7347], ["O", 0.4693, 0.5047, 0.6591], ["O", 0.491, 0.0103, 0.6617], ["O", 0.7463, 0.3031, 0.7516], ["O", 0.0444, 0.9994, 0.8596], ["Be", 0.7265, 0.891, 0.8358], ["Be", 0.5021, 0.9969, 0.7569], ["O", 0.311, 0.6425, 0.6567], ["Be", 0.6376, 0.0896, 0.8419], ["Ti", 0.0094, 0.6805, 0.9447], ["O", 0.9753, 0.8451, 0.8078], ["O", 0.0348, 0.6467, 0.9053], ["O", 0.3306, 0.1934, 0.8661], ["O", 0.7803, 0.6298, 0.659], ["O", 0.5308, 0.0605, 0.9596], ["Ti", 0.2309, 0.8034, 0.7264], ["Ti", 0.9911, 0.5196, 0.7049], ["Ti", 0.058, 0.1616, 0.7678], ["Ti", 0.7544, 0.7365, 0.9298], ["O", 0.3158, 0.1233, 0.9629], ["O", 0.4838, 0.698, 0.7033], ["Ti", 0.547, 0.8577, 0.886], ["O", 0.4476, 0.4632, 0.9611], ["Be", 0.6337, 0.0905, 0.6759], ["Be", 0.319, 0.143, 0.8984], ["Ti", 0.9017, 0.3816, 0.7778], ["Be", 0.2011, 0.6825, 0.67], ["O", 0.4576, 0.6479, 0.8591], ["O", 0.8364, 0.6403, 0.7562], ["O", 0.1739, 0.3568, 0.6659], ["O", 0.3723, 0.8111, 0.8736], ["Be", 0.7956, 0.638, 0.7206], ["O", 0.1202, 0.4425, 0.909], ["O", 0.8431, 0.7889, 0.706], ["Be", 0.0946, 0.5534, 0.892], ["Be", 0.3647, 0.1214, 0.7286], ["O", 0.0373, 0.707, 0.7178], ["O", 0.6126, 0.9848, 0.9137], ["Ti", 0.403, 0.2201, 0.7829], ["Ti", 0.0165, 0.2685, 0.8881], ["O", 0.2992, 0.0386, 0.8023], ["O", 0.4084, 0.6179, 0.7672], ["O", 0.6605, 0.5472, 0.9148], ["Be", 0.7515, 0.0639, 0.7893], ["O", 0.3854, 0.4413, 0.9072], ["O", 0.9465, 0.9626, 0.7557], ["O", 0.458, 0.2134, 0.9173], ["O", 0.4745, 0.1215, 0.754], ["O", 0.0324, 0.5468, 0.6633], ["Be", 0.9364, 0.0883, 0.9435], ["Be", 0.2584, 0.3127, 0.7373], ["O", 0.355, 0.1418, 0.6613], ["O", 0.8769, 0.2563, 0.8678], ["O", 0.1351, 0.3015, 0.8563], ["O", 0.3211, 0.628, 0.9579], ["Be", 0.8121, 0.9973, 0.6723], ["O", 0.5971, 0.4891, 0.8547], ["O", 0.3075, 0.9781, 0.7094], ["Be", 0.7763, 0.7509, 0.6758], ["O", 0.8185, 0.5032, 0.7037], ["O", 0.2812, 0.1802, 0.7498], ["O", 0.9244, 0.8188, 0.908], ["O", 0.9049, 0.1909, 0.7678], ["O", 0.7266, 0.8436, 0.6598], ["Ti", 0.5301, 0.3916, 0.9354], ["O", 0.2561, 0.5313, 0.8158], ["Be", 0.9906, 0.6629, 0.7515], ["O", 0.8432, 0.6675, 0.9594], ["O", 0.6158, 0.7411, 0.9041], ["Ti", 0.3341, 0.707, 0.8371], ["Be", 0.6877, 0.6304, 0.8356], ["Ti", 0.3609, 0.5374, 0.6816], ["Be", 0.0342, 0.9952, 0.8962], ["Be", 0.165, 0.0331, 0.947], ["O", 0.7678, 0.9335, 0.8026], ["O", 0.9788, 0.0691, 0.6618], ["O", 0.1591, 0.3299, 0.9605], ["O", 0.6282, 0.5563, 0.7172], ["O", 0.6274, 0.3547, 0.9615], ["O", 0.4943, 0.2647, 0.7107], ["O", 0.8291, 0.0295, 0.7095], ["O", 0.1835, 0.7533, 0.8241], ["Ti", 0.6993, 0.4898, 0.7813], ["Be", 0.4933, 0.252, 0.6761], ["O", 0.6865, 0.6258, 0.8015], ["O", 0.6387, 0.3441, 0.6607], ["O", 0.8418, 0.4788, 0.7998], ["O", 0.1439, 0.8451, 0.9603], ["O", 0.2048, 0.351, 0.7676], ["Ti", 0.7821, 0.1482, 0.7313], ["Be", 0.3364, 0.9859, 0.6729], ["O", 0.0227, 0.0288, 0.9601], ["O", 0.1326, 0.7951, 0.7643], ["O", 0.9425, 0.3163, 0.7074], ["O", 0.4442, 0.8083, 0.8087], ["Be", 0.7391, 0.4903, 0.6748], ["Be", 0.659, 0.0591, 0.9429], ["Be", 0.4166, 0.7577, 0.776], ["O", 0.5667, 0.172, 0.854], ["O", 0.1779, 0.0443, 0.9126], ["Be", 0.4451, 0.1272, 0.9467], ["O", 0.3861, 0.8431, 0.753], ["O", 0.5777, 0.3106, 0.8055], ["O", 0.7133, 0.8174, 0.9591], ["O", 0.2189, 0.8327, 0.6601], ["Be", 0.0626, 0.6604, 0.8452], ["O", 0.972, 0.1065, 0.9091], ["O", 0.6942, 0.7898, 0.7501], ["Be", 0.8373, 0.8975, 0.7265], ["Be", 0.1187, 0.4446, 0.8334], ["Ti", 0.524, 0.5673, 0.8832], ["O", 0.8145, 0.1175, 0.9573], ["Be", 0.6011, 0.2288, 0.7314], ["O", 0.2121, 0.6506, 0.705], ["Be", 0.9375, 0.8392, 0.8435], ["Ti", 0.8211, 0.8242, 0.7815], ["O", 0.7694, 0.1108, 0.6603], ["O", 0.0764, 0.1286, 0.8053], ["Be", 0.9708, 0.7273, 0.8888], ["O", 0.0104, 0.5203, 0.7524], ["O", 0.0084, 0.5402, 0.9623], ["O", 0.7396, 0.1528, 0.8154], ["O", 0.9679, 0.7174, 0.8561]]}, "structure_after_r2scan": {"lattice_angstrom": [[9.567, 5.524, 0.0], [-9.567, 5.524, 0.0], [0.0, 0.0, 45.189]], "sites_fractional": [["Ga", 0.0047, 0.5061, 0.6223], ["Ga", 0.1714, 0.8353, 0.6214], ["Ga", 0.9999, 0.0117, 0.6228], ["Ga", 0.1699, 0.3384, 0.6228], ["Ga", 0.3356, 0.6682, 0.6167], ["Ga", 0.3365, 0.166, 0.6214], ["Ga", 0.4996, 0.5024, 0.6185], ["Ga", 0.6735, 0.8348, 0.6208], ["Ga", 0.4983, 0.0006, 0.6209], ["Ga", 0.664, 0.3361, 0.6199], ["Ga", 0.8306, 0.666, 0.6197], ["Ga", 0.8253, 0.1626, 0.6207], ["N", 0.1662, 0.6682, 0.6053], ["N", 0.3336, 0.0006, 0.6056], ["N", 0.1709, 0.1718, 0.6084], ["N", 0.3308, 0.4982, 0.605], ["N", 0.5064, 0.8374, 0.6071], ["N", 0.4982, 0.335, 0.606], ["N", 0.6658, 0.6676, 0.6052], ["N", 0.8348, 0.0035, 0.6054], ["N", 0.664, 0.1697, 0.6064], ["N", 0.8364, 0.5007, 0.607], ["N", 0.0016, 0.8398, 0.6097], ["N", 0.9985, 0.3335, 0.6094], ["Ga", 0.1657, 0.6669, 0.563], ["Ga", 0.3335, 0.0001, 0.5633], ["Ga", 0.1675, 0.1676, 0.5644], ["Ga", 0.3324, 0.4987, 0.5627], ["Ga", 0.5021, 0.835, 0.5635], ["Ga", 0.4993, 0.333, 0.5632], ["Ga", 0.6664, 0.6671, 0.5628], ["Ga", 0.8338, 0.0004, 0.5632], ["Ga", 0.6662, 0.1669, 0.5635], ["Ga", 0.8341, 0.4998, 0.5637], ["Ga", 0.0009, 0.8352, 0.5647], ["Ga", 1.0, 0.3335, 0.5647], ["N", 0.0, 0.5, 0.5493], ["N", 0.1667, 0.8333, 0.5493], ["N", 0.0, 0.0, 0.5493], ["N", 0.1667, 0.3333, 0.5493], ["N", 0.3333, 0.6667, 0.5493], ["N", 0.3333, 0.1667, 0.5493], ["N", 0.5, 0.5, 0.5493], ["N", 0.6667, 0.8333, 0.5493], ["N", 0.5, 0.0, 0.5493], ["N", 0.6667, 0.3333, 0.5493], ["N", 0.8333, 0.6667, 0.5493], ["N", 0.8333, 0.1667, 0.5493], ["Ga", 0.0, 0.5, 0.5059], ["Ga", 0.1667, 0.8333, 0.5059], ["Ga", 0.0, 0.0, 0.5059], ["Ga", 0.1667, 0.3333, 0.5059], ["Ga", 0.3333, 0.6667, 0.5059], ["Ga", 0.3333, 0.1667, 0.5059], ["Ga", 0.5, 0.5, 0.5059], ["Ga", 0.6667, 0.8333, 0.5059], ["Ga", 0.5, 0.0, 0.5059], ["Ga", 0.6667, 0.3333, 0.5059], ["Ga", 0.8333, 0.6667, 0.5059], ["Ga", 0.8333, 0.1667, 0.5059], ["N", 0.1667, 0.6667, 0.4918], ["N", 0.3333, 1.0, 0.4918], ["N", 0.1667, 0.1667, 0.4918], ["N", 0.3333, 0.5, 0.4918], ["N", 0.5, 0.8333, 0.4918], ["N", 0.5, 0.3333, 0.4918], ["N", 0.6667, 0.6667, 0.4918], ["N", 0.8333, 1.0, 0.4918], ["N", 0.6667, 0.1667, 0.4918], ["N", 0.8333, 0.5, 0.4918], ["N", 0.0, 0.8333, 0.4918], ["N", 1.0, 0.3333, 0.4918], ["Ga", 0.1667, 0.6667, 0.4485], ["Ga", 0.3333, 1.0, 0.4485], ["Ga", 0.1667, 0.1667, 0.4485], ["Ga", 0.3333, 0.5, 0.4485], ["Ga", 0.5, 0.8333, 0.4485], ["Ga", 0.5, 0.3333, 0.4485], ["Ga", 0.6667, 0.6667, 0.4485], ["Ga", 0.8333, 1.0, 0.4485], ["Ga", 0.6667, 0.1667, 0.4485], ["Ga", 0.8333, 0.5, 0.4485], ["Ga", 0.0, 0.8333, 0.4485], ["Ga", 1.0, 0.3333, 0.4485], ["N", 0.0, 0.5, 0.4343], ["N", 0.1667, 0.8333, 0.4343], ["N", 0.0, 0.0, 0.4343], ["N", 0.1667, 0.3333, 0.4343], ["N", 0.3333, 0.6667, 0.4343], ["N", 0.3333, 0.1667, 0.4343], ["N", 0.5, 0.5, 0.4343], ["N", 0.6667, 0.8333, 0.4343], ["N", 0.5, 0.0, 0.4343], ["N", 0.6667, 0.3333, 0.4343], ["N", 0.8333, 0.6667, 0.4343], ["N", 0.8333, 0.1667, 0.4343], ["Ga", 0.0, 0.5, 0.391], ["Ga", 0.1667, 0.8333, 0.391], ["Ga", 0.0, 0.0, 0.391], ["Ga", 0.1667, 0.3333, 0.391], ["Ga", 0.3333, 0.6667, 0.391], ["Ga", 0.3333, 0.1667, 0.391], ["Ga", 0.5, 0.5, 0.391], ["Ga", 0.6667, 0.8333, 0.391], ["Ga", 0.5, 0.0, 0.391], ["Ga", 0.6667, 0.3333, 0.391], ["Ga", 0.8333, 0.6667, 0.391], ["Ga", 0.8333, 0.1667, 0.391], ["N", 0.1667, 0.6667, 0.3768], ["N", 0.3333, 1.0, 0.3768], ["N", 0.1667, 0.1667, 0.3768], ["N", 0.3333, 0.5, 0.3768], ["N", 0.5, 0.8333, 0.3768], ["N", 0.5, 0.3333, 0.3768], ["N", 0.6667, 0.6667, 0.3768], ["N", 0.8333, 1.0, 0.3768], ["N", 0.6667, 0.1667, 0.3768], ["N", 0.8333, 0.5, 0.3768], ["N", 0.0, 0.8333, 0.3768], ["N", 1.0, 0.3333, 0.3768], ["H", 0.3333, 1.0, 0.3543], ["H", 0.1667, 0.1667, 0.3543], ["H", 0.3333, 0.5, 0.3543], ["H", 0.5, 0.8333, 0.3543], ["H", 0.6667, 0.6667, 0.3543], ["H", 0.6667, 0.1667, 0.3543], ["H", 0.8333, 0.5, 0.3543], ["H", 0.0, 0.8333, 0.3543], ["H", 1.0, 0.3333, 0.3543], ["Ga", 1.0, 0.4973, 0.0019], ["Ga", 0.1681, 0.8317, 0.0013], ["Ga", 0.0003, 0.001, 0.0002], ["Ga", 0.1664, 0.3306, 0.0008], ["Ga", 0.3322, 0.6627, 0.9983], ["Ga", 0.329, 0.1605, 0.0027], ["Ga", 0.4931, 0.4929, 0.001], ["Ga", 0.6722, 0.8302, 0.9982], ["Ga", 0.5019, 0.0052, 0.9992], ["Ga", 0.6655, 0.3357, 0.0009], ["Ga", 0.8329, 0.6654, 0.0007], ["Ga", 0.8306, 0.1611, 0.9984], ["N", 0.1694, 0.6646, 0.0147], ["N", 0.3346, 0.9953, 0.0154], ["N", 0.1656, 0.1657, 0.0154], ["N", 0.331, 0.4989, 0.0149], ["N", 0.5031, 0.834, 0.0108], ["N", 0.496, 0.3287, 0.0153], ["N", 0.6634, 0.6608, 0.0137], ["N", 0.8324, 0.9974, 0.0142], ["N", 0.6701, 0.1698, 0.0138], ["N", 0.8332, 0.4999, 0.015], ["N", 1.0, 0.8339, 0.0142], ["N", 0.997, 0.3277, 0.0135], ["Ga", 0.1678, 0.6666, 0.0575], ["Ga", 0.3338, 0.9991, 0.058], ["Ga", 0.1663, 0.1667, 0.058], ["Ga", 0.3328, 0.5001, 0.0576], ["Ga", 0.5005, 0.8334, 0.056], ["Ga", 0.4996, 0.333, 0.058], ["Ga", 0.6663, 0.6661, 0.0572], ["Ga", 0.8332, 0.9998, 0.0571], ["Ga", 0.6677, 0.1674, 0.0571], ["Ga", 0.8331, 0.5001, 0.0578], ["Ga", 0.0, 0.8339, 0.0574], ["Ga", 0.9992, 0.3318, 0.0571], ["N", 0.0, 0.5, 0.0716], ["N", 0.1667, 0.8333, 0.0716], ["N", 0.0, 0.0, 0.0716], ["N", 0.1667, 0.3333, 0.0716], ["N", 0.3333, 0.6667, 0.0716], ["N", 0.3333, 0.1667, 0.0716], ["N", 0.5, 0.5, 0.0716], ["N", 0.6667, 0.8333, 0.0716], ["N", 0.5, 0.0, 0.0716], ["N", 0.6667, 0.3333, 0.0716], ["N", 0.8333, 0.6667, 0.0716], ["N", 0.8333, 0.1667, 0.0716], ["Ga", 0.0, 0.5, 0.1149], ["Ga", 0.1667, 0.8333, 0.1149], ["Ga", 0.0, 0.0, 0.1149], ["Ga", 0.1667, 0.3333, 0.1149], ["Ga", 0.3333, 0.6667, 0.1149], ["Ga", 0.3333, 0.1667, 0.1149], ["Ga", 0.5, 0.5, 0.1149], ["Ga", 0.6667, 0.8333, 0.1149], ["Ga", 0.5, 0.0, 0.1149], ["Ga", 0.6667, 0.3333, 0.1149], ["Ga", 0.8333, 0.6667, 0.1149], ["Ga", 0.8333, 0.1667, 0.1149], ["N", 0.1667, 0.6667, 0.1291], ["N", 0.3333, 1.0, 0.1291], ["N", 0.1667, 0.1667, 0.1291], ["N", 0.3333, 0.5, 0.1291], ["N", 0.5, 0.8333, 0.1291], ["N", 0.5, 0.3333, 0.1291], ["N", 0.6667, 0.6667, 0.1291], ["N", 0.8333, 1.0, 0.1291], ["N", 0.6667, 0.1667, 0.1291], ["N", 0.8333, 0.5, 0.1291], ["N", 0.0, 0.8333, 0.1291], ["N", 1.0, 0.3333, 0.1291], ["Ga", 0.1667, 0.6667, 0.1724], ["Ga", 0.3333, 1.0, 0.1724], ["Ga", 0.1667, 0.1667, 0.1724], ["Ga", 0.3333, 0.5, 0.1724], ["Ga", 0.5, 0.8333, 0.1724], ["Ga", 0.5, 0.3333, 0.1724], ["Ga", 0.6667, 0.6667, 0.1724], ["Ga", 0.8333, 1.0, 0.1724], ["Ga", 0.6667, 0.1667, 0.1724], ["Ga", 0.8333, 0.5, 0.1724], ["Ga", 0.0, 0.8333, 0.1724], ["Ga", 1.0, 0.3333, 0.1724], ["N", 0.0, 0.5, 0.1866], ["N", 0.1667, 0.8333, 0.1866], ["N", 0.0, 0.0, 0.1866], ["N", 0.1667, 0.3333, 0.1866], ["N", 0.3333, 0.6667, 0.1866], ["N", 0.3333, 0.1667, 0.1866], ["N", 0.5, 0.5, 0.1866], ["N", 0.6667, 0.8333, 0.1866], ["N", 0.5, 0.0, 0.1866], ["N", 0.6667, 0.3333, 0.1866], ["N", 0.8333, 0.6667, 0.1866], ["N", 0.8333, 0.1667, 0.1866], ["Ga", 0.0, 0.5, 0.2299], ["Ga", 0.1667, 0.8333, 0.2299], ["Ga", 0.0, 0.0, 0.2299], ["Ga", 0.1667, 0.3333, 0.2299], ["Ga", 0.3333, 0.6667, 0.2299], ["Ga", 0.3333, 0.1667, 0.2299], ["Ga", 0.5, 0.5, 0.2299], ["Ga", 0.6667, 0.8333, 0.2299], ["Ga", 0.5, 0.0, 0.2299], ["Ga", 0.6667, 0.3333, 0.2299], ["Ga", 0.8333, 0.6667, 0.2299], ["Ga", 0.8333, 0.1667, 0.2299], ["N", 0.1667, 0.6667, 0.2441], ["N", 0.3333, 1.0, 0.2441], ["N", 0.1667, 0.1667, 0.2441], ["N", 0.3333, 0.5, 0.2441], ["N", 0.5, 0.8333, 0.2441], ["N", 0.5, 0.3333, 0.2441], ["N", 0.6667, 0.6667, 0.2441], ["N", 0.8333, 1.0, 0.2441], ["N", 0.6667, 0.1667, 0.2441], ["N", 0.8333, 0.5, 0.2441], ["N", 0.0, 0.8333, 0.2441], ["N", 1.0, 0.3333, 0.2441], ["H", 0.3333, 1.0, 0.2666], ["H", 0.1667, 0.1667, 0.2666], ["H", 0.3333, 0.5, 0.2666], ["H", 0.5, 0.8333, 0.2666], ["H", 0.6667, 0.6667, 0.2666], ["H", 0.6667, 0.1667, 0.2666], ["H", 0.8333, 0.5, 0.2666], ["H", 0.0, 0.8333, 0.2666], ["H", 1.0, 0.3333, 0.2666], ["Ti", 0.1619, 0.8753, 0.7996], ["Ti", 0.5213, 0.2961, 0.8435], ["O", 0.6655, 0.033, 0.7603], ["O", 0.6487, 0.1404, 0.7085], ["Be", 0.8869, 0.2695, 0.8315], ["Ti", 0.0393, 0.2257, 0.689], ["O", 0.6718, 0.9707, 0.8533], ["O", 0.3844, 0.4414, 0.7182], ["O", 0.0056, 0.3741, 0.8125], ["Be", 0.3014, 0.5013, 0.7839], ["O", 0.7787, 0.7895, 0.8468], ["Ti", 0.1902, 0.1695, 0.8404], ["O", 0.361, 0.2909, 0.8165], ["O", 0.5381, 0.4054, 0.7597], ["O", 0.1177, 0.5642, 0.8573], ["O", 0.1223, 0.2158, 0.721], ["Ti", 0.2823, 0.4739, 0.9374], ["Be", 0.5186, 0.4108, 0.724], ["Ti", 0.5426, 0.6446, 0.7341], ["O", 0.4757, 0.5078, 0.6589], ["O", 0.4964, 0.0149, 0.6617], ["O", 0.7563, 0.31, 0.7508], ["O", 0.0509, 0.0004, 0.8591], ["Be", 0.7418, 0.9005, 0.8352], ["Be", 0.5138, 0.0038, 0.7564], ["O", 0.3188, 0.6465, 0.6566], ["Be", 0.6613, 0.1053, 0.842], ["Ti", 0.0094, 0.6616, 0.9451], ["O", 0.9848, 0.8495, 0.8073], ["O", 0.0343, 0.6407, 0.9049], ["O", 0.3457, 0.1913, 0.865], ["O", 0.7863, 0.6332, 0.6588], ["O", 0.5257, 0.0617, 0.9594], ["Ti", 0.2418, 0.8104, 0.726], ["Ti", 0.0024, 0.5258, 0.7044], ["Ti", 0.0712, 0.1695, 0.7675], ["Ti", 0.7665, 0.7432, 0.9298], ["O", 0.3069, 0.1193, 0.9629], ["O", 0.4944, 0.7027, 0.7027], ["Ti", 0.5625, 0.8704, 0.8854], ["O", 0.4574, 0.4664, 0.9605], ["Be", 0.6393, 0.0924, 0.6759], ["Be", 0.3262, 0.1542, 0.898], ["Ti", 0.9115, 0.3877, 0.7767], ["Be", 0.2087, 0.6864, 0.6696], ["O", 0.4729, 0.6617, 0.8582], ["O", 0.8481, 0.6466, 0.7554], ["O", 0.1814, 0.3606, 0.6655], ["O", 0.3906, 0.828, 0.8717], ["Be", 0.8069, 0.6438, 0.7199], ["O", 0.1277, 0.4447, 0.9082], ["O", 0.8545, 0.7948, 0.7054], ["Be", 0.097, 0.5516, 0.8912], ["Be", 0.3748, 0.1282, 0.7289], ["O", 0.0479, 0.7139, 0.717], ["O", 0.6179, 0.9963, 0.9131], ["Ti", 0.415, 0.2295, 0.783], ["Ti", 0.0242, 0.268, 0.8878], ["O", 0.3044, 0.0474, 0.802], ["O", 0.4214, 0.6255, 0.7664], ["O", 0.6717, 0.5557, 0.9142], ["Be", 0.7645, 0.0713, 0.7887], ["O", 0.3964, 0.4532, 0.9061], ["O", 0.9591, 0.9698, 0.755], ["O", 0.4594, 0.2182, 0.9183], ["O", 0.4848, 0.1274, 0.7539], ["O", 0.0419, 0.551, 0.6629], ["Be", 0.9229, 0.0835, 0.9428], ["Be", 0.2701, 0.3198, 0.7371], ["O", 0.3603, 0.1463, 0.6613], ["O", 0.8932, 0.2656, 0.8659], ["O", 0.15, 0.2894, 0.8595], ["O", 0.325, 0.6274, 0.9576], ["Be", 0.8199, 0.0019, 0.672], ["O", 0.6078, 0.4988, 0.8542], ["O", 0.3155, 0.9851, 0.7093], ["Be", 0.7842, 0.7553, 0.6755], ["O", 0.8295, 0.5093, 0.7031], ["O", 0.293, 0.1889, 0.7496], ["O", 0.9337, 0.8259, 0.9073], ["O", 0.9161, 0.1978, 0.7668], ["O", 0.7345, 0.8478, 0.6596], ["Ti", 0.5441, 0.3996, 0.9355], ["O", 0.271, 0.5474, 0.8147], ["Be", 0.0018, 0.6694, 0.7505], ["O", 0.8515, 0.6705, 0.9592], ["O", 0.6297, 0.7525, 0.9037], ["Ti", 0.3555, 0.7248, 0.8359], ["Be", 0.6974, 0.638, 0.8348], ["Ti", 0.3686, 0.5412, 0.6815], ["Be", 0.0345, 0.9999, 0.8955], ["Be", 0.167, 0.0741, 0.9456], ["O", 0.782, 0.9424, 0.8021], ["O", 0.9856, 0.0744, 0.6612], ["O", 0.1712, 0.3298, 0.9597], ["O", 0.6394, 0.5616, 0.7161], ["O", 0.6411, 0.3636, 0.9614], ["O", 0.5045, 0.27, 0.7106], ["O", 0.8389, 0.0336, 0.709], ["O", 0.1987, 0.7643, 0.8235], ["Ti", 0.7109, 0.4967, 0.7807], ["Be", 0.4995, 0.2561, 0.6761], ["O", 0.6981, 0.6331, 0.8008], ["O", 0.6444, 0.3484, 0.6606], ["O", 0.8548, 0.4865, 0.7988], ["O", 0.153, 0.8114, 0.9608], ["O", 0.2168, 0.3602, 0.7672], ["Ti", 0.7929, 0.1527, 0.7307], ["Be", 0.3423, 0.9908, 0.6729], ["O", 0.0204, 0.0375, 0.9598], ["O", 0.1437, 0.8008, 0.7636], ["O", 0.9509, 0.319, 0.7065], ["O", 0.4644, 0.8234, 0.8071], ["Be", 0.7454, 0.4943, 0.6748], ["Be", 0.6565, 0.0654, 0.943], ["Be", 0.4313, 0.7662, 0.7749], ["O", 0.5907, 0.1891, 0.8537], ["O", 0.1815, 0.0697, 0.9119], ["Be", 0.4351, 0.1225, 0.9465], ["O", 0.3985, 0.8497, 0.7518], ["O", 0.5898, 0.3187, 0.8047], ["O", 0.722, 0.8231, 0.959], ["O", 0.2258, 0.8363, 0.6601], ["Be", 0.081, 0.6767, 0.8457], ["O", 0.9607, 0.1007, 0.9086], ["O", 0.7073, 0.7965, 0.7493], ["Be", 0.8492, 0.9033, 0.7261], ["Be", 0.13, 0.4759, 0.8303], ["Ti", 0.5371, 0.5797, 0.8828], ["O", 0.809, 0.1182, 0.9575], ["Be", 0.6109, 0.2332, 0.7311], ["O", 0.2201, 0.6541, 0.7047], ["Be", 0.9486, 0.8453, 0.8435], ["Ti", 0.8335, 0.8312, 0.781], ["O", 0.7733, 0.1121, 0.6602], ["O", 0.0915, 0.1368, 0.8047], ["Be", 0.9781, 0.7305, 0.8892], ["O", 0.0199, 0.5267, 0.7513], ["O", 0.9945, 0.5119, 0.9617], ["O", 0.7572, 0.164, 0.8144], ["O", 0.9829, 0.7276, 0.8563]]}, "definitions": "The barrier for holes is the channel's valence edge less the insulator's, and that for electrons is the insulator's conduction edge less the channel's. By our own rule, the glass's valence edge passes over one filled level for every 20 anions, which in oxides usually puts it 0.2 to 0.7 eV under the highest, and with nitrogen can put it further. Its conduction edge passes over up to as many empty levels that are spread over fewer than ten atoms.", "run_times": ["r²SCAN and HSE06 on the channel's crystal (4 atoms): 11 s on 16 vCPUs (Intel Xeon).", "melt, quench and vibrations of the glass with PET-MAD, 6 runs (120 atoms): 2,439 to 3,404 s each on 4 vCPUs (AMD EPYC).", "r²SCAN relaxation of the glass in the DFT code, 6 runs (120 atoms): 126 to 853 s each on 16 vCPUs (AMD EPYC, Intel Xeon).", "levels of the glass in the DFT code, once with HSE06 and twice with dielectric-dependent PBE0, 6 runs (120 atoms): 189 to 798 s each on 16 vCPUs (AMD EPYC, Intel Xeon).", "melt and quench of the insulator on the channel with PET-MAD, 10 runs (309 atoms): 869 to 2,439 s each on 16 vCPUs (AMD EPYC, Intel Xeon).", "r²SCAN relaxation of the stack in the DFT code, 10 runs (399 atoms): 353 to 809 s each on 16 vCPUs (AMD EPYC, Intel Xeon)."]}